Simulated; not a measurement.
{"formula": "K3Tb2ErO6", "space_group": "C2/m", "property": "electric field gradients and quadrupole couplings", "method": {"name": "r²SCAN", "program": "our DFT code", "known_error": "In our tests on 74 crystals, 83 quadrupole couplings of various elements lay typically 10% from the measured ones, and within 25% four times in five, though small ones can be far off."}, "notes": ["The gradients are for atoms at rest. Vzz is the tensor's principal value of largest size. A coupling is the size of eQVzz/h, for the isotope's tabulated quadrupole moment Q (Stone, IAEA, INDC(NDS)-0833, 2021). A site's number counts its element's sites in the structure's order.", "Any hyperfine field from the 4f moments of Tb and Er is left out.", "The remaining notes are on the crystal's structure and ground state.", "Tb and Er are calculated as trivalent, with their 4f electrons held in the core, so those moments and levels are left out. Their PAW files are pslibrary's, regenerated with an added f projector that was set by agreement with VASP.", "Tb's filled 4f level can really lie above the anions' bands, and narrow the gap greatly.", "The gap in r²SCAN is usually too narrow, unless a real 4f level lies inside it."], "values": {"sites": {"K1": {"Vzz_1e21_V_per_m2": -4.07, "asymmetry": 0.0, "Vzz_axis": "at 44° to its shortest bond (to O)", "isotope": "39K", "quadrupole_coupling_size_MHz": 5.94, "highest_NQR_line_MHz": 2.97}, "K2": {"Vzz_1e21_V_per_m2": -4.06, "asymmetry": 0.0, "Vzz_axis": "at 44° to its shortest bond (to O)", "isotope": "39K", "quadrupole_coupling_size_MHz": 5.92, "highest_NQR_line_MHz": 2.96}, "Tb": {"Vzz_1e21_V_per_m2": null}, "Er": {"Vzz_1e21_V_per_m2": null}, "O1": {"Vzz_1e21_V_per_m2": 0.35, "asymmetry": 0.46, "isotope": "17O", "quadrupole_coupling_size_MHz": 0.219, "highest_NQR_line_MHz": 0.063}, "O2": {"Vzz_1e21_V_per_m2": 0.37, "asymmetry": 0.45, "isotope": "17O", "quadrupole_coupling_size_MHz": 0.229, "highest_NQR_line_MHz": 0.066}}}, "structure": {"cell": {"a": 5.984, "b": 10.364, "c": 6.508, "beta": 107.84}, "sites": [["K", "2a", 0, 0, 0], ["K", "4g", 0, 0.3339, 0], ["Tb", "4h", 0, 0.1667, 0.5], ["Er", "2d", 0, 0.5, 0.5], ["O", "4i", 0.2332, 0, 0.6862], ["O", "8j", 0.2265, 0.3356, 0.6864]], "relaxed_in": "r²SCAN", "starting_structure": "a calculated one from the Alexandria database"}, "ground_state": {"method": "r²SCAN", "program": "our DFT code", "energy_above_hull_meV_per_atom": 1, "magnetic_order_without_4f_moments": "none"}, "notes_on_the_results": {"notes": ["In 10²¹ V/m², Vzz comes out as +17.9 (asymmetry 0.00) at Tb and +16.1 (asymmetry 0.00) at Er. That isn't given as a value, since the 4f electrons are frozen as a round shell, which leaves out their own gradient."]}, "run_times": {"this_property": ["Our DFT code, r²SCAN single point with electric field gradients (12 atoms, 200 k-points): 27 s on 4 vCPUs (Intel Xeon)."]}}